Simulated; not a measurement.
{"formula": "TiO2", "space_group": "P3_121", "property": "band gap", "method": {"name": "HSE06, without phonons or spin–orbit coupling, but for the values that name the coupling", "program": "dft"}, "caution": "The crystal's structure or ground state is in some doubt; see the notes after the results.", "values": {"band_gap_eV": 5.24, "gap_type": "direct", "valence_top_at": "A", "conduction_bottom_at": "A", "least_direct_gap_eV": 5.24, "band_gap_with_spin_orbit_eV": 5.23}, "measured": ["Measured on TiO2 (phase not stated): band gap 3.0 eV (298 K).", "Measured on TiO2 (anatase, I41/amd): band gap 3.2 eV (bulk value).", "Measured on TiO2 (phase not stated): band gap 3.05 eV (at T above 800 K).", "Measured on TiO2 (anatase, I41/amd): smallest direct gap 3.5 eV.", "Measured on TiO2 (anatase, I41/amd): smallest direct gap 3.98 eV (experiment quoted from earlier work)."], "structure": {"cell": {"a": 5.554, "c": 6.05}, "sites": [["Ti", "3a", 0.4653, 0, "1/3"], ["O", "6c", 0.1454, 0.7268, 0.4518]], "relaxed_in": "r²SCAN", "starting_structure": "a calculated one from the Alexandria database"}, "ground_state": {"method": "r²SCAN", "program": "dft", "energy_above_hull_meV_per_atom": 135, "band_gap_eV": 4.06, "magnetic_order": "none"}, "notes_on_the_results": {"notes": ["The gap with spin–orbit coupling is HSE06's, less the 0.01 eV that the coupling takes from the gap in r²SCAN on this structure.", "The remaining notes are on the crystal's structure and ground state.", "The crystal's relaxation moved far from the starting structure.", "The crystal lies 135 meV per atom above another structure of this formula, a measured one (COD 7206075) in space group I4_1/amd.", "Another structure of this formula, a measured one (COD 9001681) in space group P4_2/mnm, lies 121 meV per atom below the crystal."], "on_the_method": {"known_error": "In our tests on 35 oxides of early transition metals to which it gave over 4 eV, HSE06's gap was always wider than the measured one, mostly an edge of absorption, by 1.0 eV on average."}}, "run_times": {"this_property": ["HSE06 single point with band energies (9 atoms, 36 k-points, bands at 5 k-points): 14 s on 16 vCPUs (AMD EPYC).", "r²SCAN+SOC single point with band energies (9 atoms, 4×4×4 k-mesh, with a search for the band edges over many further k-points): 14 s on 16 vCPUs (AMD EPYC).", "Together these used 7.5 vCPU-minutes.", "Of these, the runs added for a study of the band edges with spin–orbit coupling (methods run: r²SCAN+SOC) used 3.7 vCPU-minutes.", "A calculation may also rest on runs that weren't added for it."]}}